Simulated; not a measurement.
{"formula": "Na4PbF6", "space_group": "Cmcm", "property": "relaxed structure and formation energy", "method": {"name": "r²SCAN", "program": "dft", "known_error": "On oxides and halides in our tests, it missed measured formation enthalpies by 0.07 eV per atom and volumes by 1% on average. Its competing phases and elements may have used any of our builds. Put on one zero, their energies agreed within 0.13 meV per atom in nine of ten, but about one magnetic run in fifty ended in another state."}, "notes": ["A learned potential took the relaxation's first steps, and DFT finished it. No distortion of lower symmetry was looked for, except any that an order of spins or orbitals brings, so the crystal may be unstable against one.", "The values with spin–orbit coupling rest on a further run, with no atom moved. All the others leave it out. In our tests on four compounds of Pb, formation energies lay 0.12 eV per atom below measured enthalpies on average without the coupling, and 0.03 below with it.", "The hull is built from a list of measured and predicted phases of these elements, in the same method. Most of those were relaxed by a learned potential and then loosely by DFT, which in a few left the potential's cell as it was.", "Without spin–orbit coupling, which lowers free atoms of Tl, Pb, Bi and Po, the cohesive energy is too high.", "A label such as Na1 counts that element's sites, in the structure's order.", "The formation energy is relative to bcc Na, fcc Pb and F₂ molecules.", "Our list of phases has no other structure of this formula, so none was compared.", "Without spin–orbit coupling, the gap in r²SCAN of a halide of Tl or Pb is typically about 10% too narrow.", "With spin–orbit coupling a gap in r²SCAN is usually too narrow, so it needn't be nearer the real one than the gap without."], "structure": {"cell": {"a": 3.368, "b": 10.765, "c": 16.347}, "sites": [["Na", "8f", 0, 0.0944, 0.1257], ["Na", "8f", 0, 0.3624, 0.04], ["Pb", "4c", 0, 0.8406, 0.25], ["F", "4a", 0, 0, 0], ["F", "4c", 0, 0.1785, 0.25], ["F", "8f", 0, 0.2691, 0.5874], ["F", "8f", 0, 0.4538, 0.1611]], "relaxed_in": "r²SCAN", "before_relaxation": {"source": "a calculated one from the Alexandria database", "space_group": "Cmcm", "cell": {"a": 3.42, "b": 11.039, "c": 16.653}, "sites": [["Na", "8f", 0, 0.0955, 0.1261], ["Na", "8f", 0, 0.3624, 0.0406], ["Pb", "4c", 0, 0.8416, 0.25], ["F", "4a", 0, 0, 0], ["F", "4c", 0, 0.1831, 0.25], ["F", "8f", 0, 0.2699, 0.5867], ["F", "8f", 0, 0.4527, 0.1622]]}}, "values": {"formation_energy_eV_per_atom": -2.814, "energy_above_hull_meV_per_atom": 30, "cohesive_energy_eV_per_atom": 3.94, "band_gap_eV": 5.26, "gap_is_direct": false, "least_direct_gap_eV": 5.56, "density_g_per_cm3": 4.63, "volume_Å3_per_atom": 13.47, "magnetic_order": "none", "formation_energy_with_spin_orbit_eV_per_atom": -2.78, "band_gap_with_spin_orbit_eV": 4.75, "least_direct_gap_with_spin_orbit_eV": 4.95, "dimensions_of_bonding": 3, "is_polar": false, "nearest_neighbours_Å": {"Na–F": 2.21, "Pb–F": 2.42}, "neighbours": {"Na1 and Na2": "6 F at 2.21 to 2.34 Å [NaF₆ octahedron, angles 86 to 93°]", "Pb": "8 F (2 at 2.42, 4 at 2.54 and 2 at 2.91 Å)", "F1": "6 Na (2 at 2.29 and 4 at 2.34 Å)", "F2": "2 Na at 2.22 Å and 2 Pb at 2.42 Å", "F3": "5 Na (1 at 2.31, 2 at 2.32 and 2 at 2.33 Å) and 1 Pb at 2.91 Å", "F4": "3 Na (1 at 2.21 and 2 at 2.34 Å) and 2 Pb at 2.54 Å"}, "shortest_distances_of_other_pairs_Å": {"Na–Na": 3.21, "Pb–Pb": 3.37, "Na–Pb": 3.41}, "lowest_mixture_of_other_formulas": [{"formula": "NaF", "space_group": "Fm-3m", "share_of_atoms": 0.727, "formation_energy_eV_per_atom": -2.951, "structure_is_from": "the Materials Project"}, {"formula": "PbF2", "space_group": "Fm-3m", "share_of_atoms": 0.273, "formation_energy_eV_per_atom": -2.557, "structure_is_from": "the Materials Project"}], "energy_above_that_mixture_meV_per_atom": 30}, "notes_on_the_results": {"notes": ["Through its 6 F, Na1 shares edges with 7 Na and 3 Pb, and corners with 4 Na (Na–F–Na 132 to 180°) and 2 Pb. Through its 6 F, Na2 shares edges with 10 Na and 2 Pb, and corners with 4 Na (Na–F–Na 176 to 180°) and 1 Pb. Through its 8 F, Pb shares faces with 2 Pb, edges with 10 Na, and corners with 6 Na.", "The relaxed crystal is itself among the listed phases, one from Alexandria.", "No moments survive from a start with parallel spins.", "The band gap is indirect, from a point near k = (0.42, 0, 0.08) to Γ. The least direct gap lies at the zone-boundary point k = (0, 1, 0). Here k is in the reciprocal axes of the conventional cell."]}, "run_times": {"relaxation_and_ground_state": ["The learned potential PET-MAD, first guess at the structure, which DFT may not use (22 atoms): 9 s on 4 vCPUs (Intel Xeon).", "r²SCAN single point, 2 runs (22 atoms): 10 s (24 k-points) and 35 s (40 k-points, spin-polarised) on 4 vCPUs (Intel Xeon).", "r²SCAN single point (22 atoms, 160 k-points): 9 s on 16 vCPUs (Intel Xeon).", "r²SCAN relaxation (22 atoms, 40 k-points, 4 steps): 9 s on 16 vCPUs (Intel Xeon).", "r²SCAN single point with band energies (22 atoms, 40 k-points, bands at 51 k-points): 9 s on 16 vCPUs (Intel Xeon).", "r²SCAN single point with band energies (22 atoms, 40 k-points, bands at 19 k-points): 22 s on 4 vCPUs (Intel Xeon).", "r²SCAN+SOC single point with band energies, 2 runs (22 atoms, 24 k-points): 15 s (with a search for the band edges over many further k-points) and 27 s (bands at 12 k-points) on 16 vCPUs (Intel Xeon).", "Together these used 23 vCPU-minutes."]}}